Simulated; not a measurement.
{"formula": "Zn2Br3Cl", "space_group": "Pmm2", "property": "refractive index and optical absorption", "method": {"name": "r²SCAN+rVV10 by independent particles, moved to HSE06's gap, without excitons, local fields, phonons or spin–orbit coupling", "program": "dft", "known_error": "In our tests on 54 crystals with direct gaps over 1.2 eV, it missed the refractive index measured below the gap by 3% on average, while Abbe numbers were about a quarter too high, and absorption near the edge was often only half the measured."}, "notes": ["Local fields would lower the index and the absorption most for light polarised perpendicular to its layers. In our tests on four layered semiconductors, that index less the one within the layers was 0.2 to 0.6 too high, so a large birefringence may be half the real one, and a small one many times too small or of the wrong sign.", "The onsets rest on HSE06's gap, which is too narrow in such halides, and leave out excitons, which lower a real edge and so take back part of that error. In our tests on five, that gap lay from 1.5 eV under the measured edge of absorption to 0.3 above it.", "The remaining notes are on the crystal's structure and ground state.", "The gap of a halide in r²SCAN+rVV10 is typically 25 to 35% too narrow, by our tests."], "caution": "Some of these results are doubtful; see the notes after them.", "structure": {"cell": {"a": 3.776, "b": 3.823, "c": 11.18}, "sites": [["Zn", "1a", 0, 0, 0], ["Zn", "1d", 0.5, 0.5, 0.4858], ["Br", "1b", 0, 0.5, 0.3521], ["Br", "1b", 0, 0.5, 0.8685], ["Br", "1c", 0.5, 0, 0.6181], ["Cl", "1c", 0.5, 0, 0.1164]], "relaxed_in": "r²SCAN+rVV10", "starting_structure": "a calculated one from the Open Quantum Materials Database"}, "values": {"refractive_index_at_long_wavelengths": 1.87, "electronic_permittivity": 3.49, "refractive_index_at_589_nm": 1.91, "refractive_index_at_589_nm_by_polarisation": {"along a": 1.89, "along b": 1.92, "along c": 1.91}, "birefringence_at_long_wavelengths": 0.028, "birefringence_at_589_nm": 0.032, "abbe_number": 32, "onset_of_direct_absorption_at_1_per_μm_eV": 4.45, "onset_above_band_gap_eV": 0.13, "onset_of_direct_absorption_at_10_per_μm_eV": 5.51, "direct_absorption_at_589_nm_per_μm": 0, "efficiency_of_an_ideal_solar_cell_0.5_μm_thick_by_direct_absorption_percent": 0.0}, "ground_state": {"method": "r²SCAN+rVV10", "program": "dft", "energy_above_hull_meV_per_atom": 3, "magnetic_order": "none"}, "notes_on_the_results": {"notes": ["Every transition is moved up by 0.81 eV, which makes the least direct gap 4.32 eV, as in HSE06. That is also its band gap.", "The transition across r²SCAN+rVV10's least direct gap, at Γ, is allowed: its Kane energy 2|p|²/m is 1.61 eV, as a mean over polarisations (4.8 along a, 0.00 along b and 0.00 along c). Another strong transition lies only 0.13 eV higher, and isn't counted.", "Some polarisation reaches 1 per μm at 4.35 eV, and at 4.74 eV all of them do, a spread of 0.40 eV. By axis, it is first reached at 4.35 eV along a, 4.47 eV along b and 4.74 eV along c.", "Up to 11 eV, the mean ε₂, smoothed by 0.1 eV, has a peak of 6.2 at 9.2 eV.", "Spin–orbit coupling, which is left out, narrows the band gap by 0.09 eV, and may move the onsets by as much."]}, "run_times": {"this_property": ["HSE06 single point with band energies (6 atoms, 36 k-points, bands at 5 k-points): 8 s on 16 vCPUs (Intel Xeon).", "r²SCAN+rVV10 single point with independent-particle optics (6 atoms, 96 k-points, 48-point k-mesh for the optics, 56 bands, k·p interpolation between the k-points): 33 s on 4 vCPUs (Intel Xeon).", "r²SCAN+rVV10 single point with independent-particle optics (6 atoms, 96 k-points, 1 k-point for the optics, 15 empty bands): 18 s on 4 vCPUs (Intel Xeon).", "Together these used 5.5 vCPU-minutes."]}}